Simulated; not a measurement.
{"series": "Ions by the loss of O2CH from MMe2(O2CH), in the gas", "what_changes": "the central atom, M", "about": "These values are gathered from the members' own records, and the series may have further members that aren't given here. A pair of members is compared in the methods that have both. The methods disagree on it if two put it in opposite orders, each by more than any stated margin, and it's otherwise too close to tell if one is within that margin. Signs are counted likewise. A percentage is null where the mean size is within the margin. Agreement between methods doesn't show that they're right.", "quantities": [{"quantity": "the threshold at 0 K of dissociative attachment, with the electron on what is lost, in eV", "methods_and_checks": ["A threshold is the least energy that an electron has to bring for the parts at rest, with no barrier or resonance calculated, and a negative one means that the step gives out energy. Single points in PySCF, in a triple-zeta basis with diffuse functions (quadruple zeta for CCSD(T)), on ωB97X-D3(BJ) structures, with a shared spin–orbit shift and, unless the value is vertical, zero-point energy. A member may never have been made. Each ion has the lowest form that any start reached. Other isomers weren't searched for, and may lie lower. Thresholds of attachment aren't checked against measurements."], "members": [{"member": "e⁻ + BMe2(O2CH) → BMe2 + O2CH⁻", "ωB97M-V": 2.29, "PBE0-D3(BJ)": 2.13, "r²SCAN-D4": 2.04, "B2GP-PLYP-D3(BJ)": 2.13, "CCSD(T)": 2.24}, {"member": "e⁻ + AlMe2(O2CH) → AlMe2 + O2CH⁻", "ωB97M-V": 2.65, "PBE0-D3(BJ)": 2.41, "r²SCAN-D4": 2.46, "B2GP-PLYP-D3(BJ)": 2.52, "CCSD(T)": 2.61}, {"member": "e⁻ + GaMe2(O2CH) → GaMe2 + O2CH⁻", "ωB97M-V": 1.62, "PBE0-D3(BJ)": 1.54, "r²SCAN-D4": 1.57, "B2GP-PLYP-D3(BJ)": 1.64, "CCSD(T)": 1.72}, {"member": "e⁻ + InMe2(O2CH) → InMe2 + O2CH⁻", "ωB97M-V": 1.24, "PBE0-D3(BJ)": 1.13, "r²SCAN-D4": 1.17, "B2GP-PLYP-D3(BJ)": 1.21, "CCSD(T)": 1.28}], "agreement": {"margin": 0.05, "all methods": {"on_each_member's_sign": {"agree": 4, "disagree": 0}, "on_each_pair's_order": {"agree": 6, "disagree": 0}}, "PBE0-D3(BJ) against ωB97M-V": {"on_each_member's_sign": {"agree": 4, "disagree": 0}, "on_each_pair's_order": {"agree": 6, "disagree": 0}, "mean_difference": -0.148, "mean_absolute_difference_as_percent_of_the_mean_size": 7.6, "mean_absolute_difference_in_changes_between_members_as_percent_of_their_mean_size": 10.8}, "r²SCAN-D4 against ωB97M-V": {"on_each_member's_sign": {"agree": 4, "disagree": 0}, "on_each_pair's_order": {"agree": 6, "disagree": 0}, "mean_difference": -0.14, "mean_absolute_difference_as_percent_of_the_mean_size": 7.2, "mean_absolute_difference_in_changes_between_members_as_percent_of_their_mean_size": 14.7}, "B2GP-PLYP-D3(BJ) against ωB97M-V": {"on_each_member's_sign": {"agree": 4, "disagree": 0}, "on_each_pair's_order": {"agree": 6, "disagree": 0}, "mean_difference": -0.075, "mean_absolute_difference_as_percent_of_the_mean_size": 4.4, "mean_absolute_difference_in_changes_between_members_as_percent_of_their_mean_size": 13.1}, "CCSD(T) against ωB97M-V": {"on_each_member's_sign": {"agree": 4, "disagree": 0}, "on_each_pair's_order": {"agree": 6, "disagree": 0}, "mean_difference": 0.0125, "mean_absolute_difference_as_percent_of_the_mean_size": 2.9, "mean_absolute_difference_in_changes_between_members_as_percent_of_their_mean_size": 10.8}}}, {"quantity": "the threshold at 0 K of dissociative ionisation, in eV", "methods_and_checks": ["A threshold is the least energy that an electron has to bring for the parts at rest, with no barrier or resonance calculated, and a negative one means that the step gives out energy. Single points in PySCF, in a triple-zeta basis with diffuse functions (quadruple zeta for CCSD(T)), on ωB97X-D3(BJ) structures, with a shared spin–orbit shift and, unless the value is vertical, zero-point energy. A member may never have been made. Each ion has the lowest form that any start reached. Other isomers weren't searched for, and may lie lower. The check that follows covers only the members that are marked as within it. On 16 measured thresholds of dissociative ionisation (of halomethanes, three hydrides and three carbonyls), ωB97M-V is off by a mean of 0.25 eV (2.1%), which passes the limit of 3% that was set beforehand, as do its trends."], "members": [{"member": "e⁻ + BMe2(O2CH) → BMe2⁺ + O2CH + 2 e⁻", "ωB97M-V": 11.66, "PBE0-D3(BJ)": 11.54, "r²SCAN-D4": 11.35, "B2GP-PLYP-D3(BJ)": 11.73, "CCSD(T)": 11.89}, {"member": "e⁻ + AlMe2(O2CH) → AlMe2⁺ + O2CH + 2 e⁻", "ωB97M-V": 12.14, "PBE0-D3(BJ)": 11.94, "r²SCAN-D4": 11.92, "B2GP-PLYP-D3(BJ)": 12.24, "CCSD(T)": 12.35}, {"member": "e⁻ + GaMe2(O2CH) → GaMe2⁺ + O2CH + 2 e⁻", "ωB97M-V": 11.0, "PBE0-D3(BJ)": 10.78, "r²SCAN-D4": 10.78, "B2GP-PLYP-D3(BJ)": 11.13, "CCSD(T)": 11.24}, {"member": "e⁻ + InMe2(O2CH) → InMe2⁺ + O2CH + 2 e⁻", "ωB97M-V": 10.55, "PBE0-D3(BJ)": 10.27, "r²SCAN-D4": 10.27, "B2GP-PLYP-D3(BJ)": 10.61, "CCSD(T)": 10.71}], "agreement": {"margin": 0.05, "all methods": {"on_each_member's_sign": {"agree": 4, "disagree": 0}, "on_each_pair's_order": {"agree": 6, "disagree": 0}}, "PBE0-D3(BJ) against ωB97M-V": {"on_each_member's_sign": {"agree": 4, "disagree": 0}, "on_each_pair's_order": {"agree": 6, "disagree": 0}, "mean_difference": -0.205, "mean_absolute_difference_as_percent_of_the_mean_size": 1.8, "mean_absolute_difference_in_changes_between_members_as_percent_of_their_mean_size": 9.2}, "r²SCAN-D4 against ωB97M-V": {"on_each_member's_sign": {"agree": 4, "disagree": 0}, "on_each_pair's_order": {"agree": 6, "disagree": 0}, "mean_difference": -0.258, "mean_absolute_difference_as_percent_of_the_mean_size": 2.3, "mean_absolute_difference_in_changes_between_members_as_percent_of_their_mean_size": 6.1}, "B2GP-PLYP-D3(BJ) against ωB97M-V": {"on_each_member's_sign": {"agree": 4, "disagree": 0}, "on_each_pair's_order": {"agree": 6, "disagree": 0}, "mean_difference": 0.09, "mean_absolute_difference_as_percent_of_the_mean_size": 0.8, "mean_absolute_difference_in_changes_between_members_as_percent_of_their_mean_size": 4.4}, "CCSD(T) against ωB97M-V": {"on_each_member's_sign": {"agree": 4, "disagree": 0}, "on_each_pair's_order": {"agree": 6, "disagree": 0}, "mean_difference": 0.21, "mean_absolute_difference_as_percent_of_the_mean_size": 1.9, "mean_absolute_difference_in_changes_between_members_as_percent_of_their_mean_size": 4.8}}}, {"quantity": "the threshold at 0 K of dissociative attachment, with the electron on what remains, in eV", "methods_and_checks": ["A threshold is the least energy that an electron has to bring for the parts at rest, with no barrier or resonance calculated, and a negative one means that the step gives out energy. Single points in PySCF, in a triple-zeta basis with diffuse functions (quadruple zeta for CCSD(T)), on ωB97X-D3(BJ) structures, with a shared spin–orbit shift and, unless the value is vertical, zero-point energy. A member may never have been made. Each ion has the lowest form that any start reached. Other isomers weren't searched for, and may lie lower. Thresholds of attachment aren't checked against measurements."], "members": [{"member": "e⁻ + BMe2(O2CH) → BMe2⁻ + O2CH", "ωB97M-V": 5.74, "PBE0-D3(BJ)": 5.58, "r²SCAN-D4": 5.39, "B2GP-PLYP-D3(BJ)": 5.78, "CCSD(T)": 5.65}, {"member": "e⁻ + AlMe2(O2CH) → AlMe2⁻ + O2CH", "ωB97M-V": 5.22, "PBE0-D3(BJ)": 4.97, "r²SCAN-D4": 4.94, "B2GP-PLYP-D3(BJ)": 5.33, "CCSD(T)": 5.2}, {"member": "e⁻ + GaMe2(O2CH) → GaMe2⁻ + O2CH", "ωB97M-V": 4.14, "PBE0-D3(BJ)": 3.99, "r²SCAN-D4": 3.89, "B2GP-PLYP-D3(BJ)": 4.32, "CCSD(T)": 4.24}, {"member": "e⁻ + InMe2(O2CH) → InMe2⁻ + O2CH", "ωB97M-V": 3.51, "PBE0-D3(BJ)": 3.31, "r²SCAN-D4": 3.2, "B2GP-PLYP-D3(BJ)": 3.59, "CCSD(T)": 3.53}], "agreement": {"margin": 0.05, "all methods": {"on_each_member's_sign": {"agree": 4, "disagree": 0}, "on_each_pair's_order": {"agree": 6, "disagree": 0}}, "PBE0-D3(BJ) against ωB97M-V": {"on_each_member's_sign": {"agree": 4, "disagree": 0}, "on_each_pair's_order": {"agree": 6, "disagree": 0}, "mean_difference": -0.19, "mean_absolute_difference_as_percent_of_the_mean_size": 4.1, "mean_absolute_difference_in_changes_between_members_as_percent_of_their_mean_size": 4.4}, "r²SCAN-D4 against ωB97M-V": {"on_each_member's_sign": {"agree": 4, "disagree": 0}, "on_each_pair's_order": {"agree": 6, "disagree": 0}, "mean_difference": -0.297, "mean_absolute_difference_as_percent_of_the_mean_size": 6.4, "mean_absolute_difference_in_changes_between_members_as_percent_of_their_mean_size": 4.2}, "B2GP-PLYP-D3(BJ) against ωB97M-V": {"on_each_member's_sign": {"agree": 4, "disagree": 0}, "on_each_pair's_order": {"agree": 6, "disagree": 0}, "mean_difference": 0.103, "mean_absolute_difference_as_percent_of_the_mean_size": 2.2, "mean_absolute_difference_in_changes_between_members_as_percent_of_their_mean_size": 5.8}, "CCSD(T) against ωB97M-V": {"on_each_member's_sign": {"agree": 4, "disagree": 0}, "on_each_pair's_order": {"agree": 6, "disagree": 0}, "mean_difference": 0.0025, "mean_absolute_difference_as_percent_of_the_mean_size": 1.2, "mean_absolute_difference_in_changes_between_members_as_percent_of_their_mean_size": 7.9}}}]}